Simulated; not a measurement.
{"material": "K₀.₅Ag₀.₅Nb₀.₇₅Sb₀.₂₅O₃/KTa₀.₇₅Nb₀.₂₅O₃ on KTaO₃(001)", "family": "junctions of perovskite oxides", "design": {"substrate": "KTaO3", "face": "001", "first": "K0.5Ag0.5Nb0.75Sb0.25O3", "second": "KTa0.75Nb0.25O3"}, "junction": "K₀.₅Ag₀.₅Nb₀.₇₅Sb₀.₂₅O₃/KTa₀.₇₅Nb₀.₂₅O₃ on KTaO₃(001)", "structure": "perovskite", "substrate": "KTaO₃", "face": "(001)", "method": {"program": "dft", "version": "0.2.0 for most permittivities and relaxations of superlattices", "settings": "PAW at 520 eV. Each layer is relaxed in r²SCAN as a strained bulk crystal. Its band edges are those of a dielectric-dependent hybrid, which is PBE0 with its share of exact exchange set once to the inverse of the layer's electronic permittivity in r²SCAN. r²SCAN adds the shifts from a finer k-mesh and from spin–orbit coupling. The potentials at the atoms of an r²SCAN superlattice line up the two layers, whose middles are held while the interfaces relax, and the barriers are the mean of its two interfaces'."}, "check_against_measurements": {"summary": "The barrier for holes was compared with five measured junctions (Schafranek et al., 2011; Treske et al., 2015; Baniecki et al., 2017; Kim et al., 2019; Hoffmann et al., 2026), which are too few for a verdict. Two of the five are photoemission values that their authors think 0.3 and 0.4 eV too small, and two more junctions were left out since laboratories disagree. Its mean error was 0.58 eV in a value, more than the measured values' mean size of 0.34 eV, and 0.43 eV in a change between two junctions, which beats predicting no change (0.73 eV) only through one of the five. Two barriers calculated as 1.1 eV were measured as 0.16 and 0.30 eV, and one calculated as −0.54 eV as 0.15 eV. HSE06, which hadn't been chosen beforehand, did better on the same five, with 0.37 eV in a value and 0.16 eV in a change. The barrier for electrons did worse than predicting no change, with a mean error of 1.2 eV on six junctions, whose values were derived from valence offsets and gaps, or from tunnelling fits that their authors call underestimates (Kim et al., 2017 and 2019; Cho et al., 2021). Alloys and the gaps are unchecked.", "properties": {"barrier for holes": {"bar": "missed, with too few cases, an error in a change of 0.43 eV, against a bar of 0.35 and 0.73 for predicting no change, and an error in a value of 0.58 eV, against a bar of 0.17", "least_change_taken_as_resolved": "0.75 eV"}}, "failed": {"barrier for electrons": "an error in a change of 0.83 eV, against a bar of 0.13 and 0.27 for predicting no change"}}, "warnings": "An alloy is one small ordered cell, the interfaces are undoped, and the atoms don't vibrate. Whether a layer could be grown, or would relax its strain, separate or take another structure, is untested. Each bulk layer keeps a centre of inversion, so a ferroelectric is calculated unpolarised. The superlattice's free planes can polarise. In five junctions with a titanate, barring their moves in the plane changed the r²SCAN line-up by up to 0.05 eV. Relaxed in the DFT code's r²SCAN, eleven alloys' lattice constants lay from 0.1% below to 0.8% above the interpolated ones, so an alloy's strains can be out by that much. Two B cations in equal amounts are in rock-salt order, whose gap may be far from a random alloy's. The layers share an AO plane at one interface and a BO₂ plane at the other, and the barriers are the mean of the two. Those planes leave no charge even where the cations' valences differ, so any electron gas is left out.", "definitions": "The barrier for electrons is the second layer's conduction edge less the first's, and that for holes is the first's valence edge less the second's. Of the four methods, the last is the result, and the only one that the check against measurements speaks of. The substrate only sets the lattice in the plane. Strain is positive under tension, against a lattice that in an alloy is interpolated linearly between calculated ones.", "barriers_from_the_first_layer_into_the_second_eV": {"r²SCAN": {"electrons": 0.275, "holes": 0.135}, "HSE06": {"electrons": 0.322, "holes": 0.09}, "dielectric-dependent hybrid": {"electrons": 0.345, "holes": 0.179}, "that hybrid with spin–orbit coupling": {"electrons": 0.298, "holes": 0.195}}, "calculated_alignment": "straddling (type I)", "layers": [{"material": "K₀.₅Ag₀.₅Nb₀.₇₅Sb₀.₂₅O₃", "is_an_ordered_model_of_an_alloy": true, "strains_along_the_cell_vectors_in_the_plane_percent": [0.89, 0.89], "principal_strains_in_the_plane_percent": [0.89, 0.89], "strain_along_the_growth_percent": 0.1, "mean_bonds_A": {"Nb–O": 1.991, "Sb–O": 1.988}, "mean_B_O_B_angles_degrees": {"in the plane": 179.4, "across the plane": 179.2}, "electronic_permittivity_r2scan": 5.51, "share_of_exact_exchange": 0.182, "orbitals_of_the_edges_r2scan": {"valence": {"O 2p": 0.818, "Ag 4d": 0.18}, "conduction": {"Nb 4d": 0.987, "Ag 4d": 0.013}}, "gap_eV": {"r²SCAN": 1.888, "HSE06": 2.81, "dielectric-dependent hybrid": 2.977, "that hybrid with spin–orbit coupling": 2.959}, "structure_before_relaxing_A": {"symbols": ["O", "O", "O", "O", "O", "O", "O", "O", "O", "O", "O", "O", "Nb", "Nb", "Nb", "Sb", "K", "Ag", "K", "Ag"], "cell": [[5.643, 0.0, 0.0], [0.0, 5.643, 0.0], [0.0, 0.0, 7.867873]], "positions": [[1.269675, 1.551825, -0.196689], [4.091175, 1.269675, 0.196689], [1.551825, 4.373325, -0.196689], [4.373325, 4.091175, 0.196689], [0.282161, 0.0, 1.966968], [2.539339, 2.8215, 1.966968], [1.269675, 1.551825, 4.130626], [4.091175, 1.269675, 3.737247], [1.551825, 4.373325, 4.130626], [4.373325, 4.091175, 3.737247], [-0.282161, 0.0, 5.900905], [3.103661, 2.8215, 5.900905], [0.0, 0.0, 0.0], [2.8215, 2.8215, 0.0], [0.0, 0.0, 3.933937], [2.8215, 2.8215, 3.933937], [2.8215, 0.0, 1.966968], [0.0, 2.8215, 1.966968], [2.8215, 0.0, 5.900905], [0.0, 2.8215, 5.900905]]}, "structure_after_relaxing_A": {"symbols": ["O", "O", "O", "O", "O", "O", "O", "O", "O", "O", "O", "O", "Nb", "Nb", "Nb", "Sb", "K", "Ag", "K", "Ag"], "cell": [[5.643, 0.0, 0.0], [0.0, 5.643, 0.0], [0.000639, 5.4e-05, 7.91772]], "positions": [[1.412355, 1.410342, 7.910718], [4.232074, 1.411058, 0.010544], [1.411565, 4.231996, 7.907176], [4.231284, 4.232712, 0.007002], [0.010612, -0.003015, 1.979869], [2.805513, 2.823836, 1.981454], [1.409885, 1.414845, 3.966493], [4.234588, 1.415743, 3.947297], [1.40905, 4.227311, 3.970423], [4.233754, 4.228209, 3.951227], [5.633027, 0.003069, 5.937851], [2.838125, 2.819218, 5.936266], [-0.0, -0.0, -0.0], [2.8215, 2.8215, -0.0], [0.000319, 2.7e-05, 3.95886], [2.821819, 2.821527, 3.95886], [2.821227, -2.4e-05, 1.975353], [-0.000129, 2.82147, 1.968415], [2.822411, 7.7e-05, 5.942367], [0.000768, 2.821584, 5.949305]]}}, {"material": "KTa₀.₇₅Nb₀.₂₅O₃", "is_an_ordered_model_of_an_alloy": true, "strains_along_the_cell_vectors_in_the_plane_percent": [-0.04, -0.04], "principal_strains_in_the_plane_percent": [-0.04, -0.04], "strain_along_the_growth_percent": 0.01, "mean_bonds_A": {"Ta–O": 1.995, "Nb–O": 1.997}, "mean_B_O_B_angles_degrees": {"in the plane": 180.0, "across the plane": 180.0}, "electronic_permittivity_r2scan": 5.11, "share_of_exact_exchange": 0.196, "orbitals_of_the_edges_r2scan": {"valence": {"O 2p": 1.0}, "conduction": {"Ta 5d": 0.439, "Nb 4d": 0.555}}, "gap_eV": {"r²SCAN": 2.298, "HSE06": 3.222, "dielectric-dependent hybrid": 3.501, "that hybrid with spin–orbit coupling": 3.451}, "structure_before_relaxing_A": {"symbols": ["O", "O", "O", "O", "O", "O", "O", "O", "O", "O", "O", "O", "Ta", "Ta", "Ta", "Nb", "K", "K", "K", "K"], "cell": [[5.643, 0.0, 0.0], [0.0, 5.643, 0.0], [0.0, 0.0, 7.984697]], "positions": [[1.269675, 1.551825, -0.199623], [4.091175, 1.269675, 0.199623], [1.551825, 4.373325, -0.199623], [4.373325, 4.091175, 0.199623], [0.282142, 0.0, 1.996174], [2.539358, 2.8215, 1.996174], [1.269675, 1.551825, 4.191972], [4.091175, 1.269675, 3.792725], [1.551825, 4.373325, 4.191972], [4.373325, 4.091175, 3.792725], [-0.282142, 0.0, 5.988523], [3.103642, 2.8215, 5.988523], [0.0, 0.0, 0.0], [2.8215, 2.8215, 0.0], [0.0, 0.0, 3.992349], [2.8215, 2.8215, 3.992349], [2.8215, 0.0, 1.996174], [0.0, 2.8215, 1.996174], [2.8215, 0.0, 5.988523], [0.0, 2.8215, 5.988523]]}, "structure_after_relaxing_A": {"symbols": ["O", "O", "O", "O", "O", "O", "O", "O", "O", "O", "O", "O", "Ta", "Ta", "Ta", "Nb", "K", "K", "K", "K"], "cell": [[5.643, 0.0, 0.0], [0.0, 5.643, 0.0], [-0.0001, 0.000298, 7.983779]], "positions": [[1.410517, 1.411044, 7.983655], [4.232289, 1.410619, 0.000142], [1.410611, 4.232679, 7.983638], [4.232383, 4.232254, 0.000125], [0.000107, 0.000127, 1.995947], [2.821317, 2.821619, 1.994509], [1.409553, 1.409779, 3.992021], [4.233325, 1.409717, 3.991757], [1.409575, 4.233581, 3.992023], [4.233347, 4.233518, 3.991758], [5.642793, 0.000171, 5.987832], [2.821582, 2.821679, 5.98927], [-0.0, 0.0, -0.0], [2.8215, 2.8215, -0.0], [-5e-05, 0.000149, 3.99189], [2.82145, 2.821649, 3.99189], [2.821449, 9.7e-05, 1.999372], [-1.7e-05, 2.821611, 1.999412], [2.82145, 0.000201, 5.984407], [-8.4e-05, 2.821687, 5.984367]]}}], "superlattice": {"thicknesses_A": {"K₀.₅Ag₀.₅Nb₀.₇₅Sb₀.₂₅O₃": 21.8, "KTa₀.₇₅Nb₀.₂₅O₃": 25.9}, "atoms_held": [1, 3, 6, 8, 11, 14, 17, 20, 23, 26, 29, 31, 34, 36, 39, 42, 45, 48, 51, 53, 56, 59, 63, 66, 70, 73, 76, 79, 82, 85, 89, 92, 95, 98, 102, 105, 108, 111, 115, 118], "structure_before_relaxing_A": {"symbols": ["O", "O", "O", "O", "O", "O", "O", "O", "O", "O", "O", "O", "O", "O", "O", "O", "O", "O", "O", "O", "O", "O", "O", "O", "O", "O", "O", "O", "O", "O", "O", "O", "O", "Nb", "Nb", "Nb", "Nb", "Nb", "Nb", "Nb", "Nb", "Sb", "Sb", "Sb", "K", "K", "K", "Ag", "Ag", "Ag", "K", "K", "Ag", "Ag", "Ag", "O", "O", "O", "O", "O", "O", "O", "O", "O", "O", "O", "O", "O", "O", "O", "O", "O", "O", "O", "O", "O", "O", "O", "O", "O", "O", "O", "O", "O", "O", "O", "O", "O", "O", "O", "O", "O", "O", "O", "Ta", "Ta", "Ta", "Ta", "Ta", "Ta", "Ta", "Ta", "Ta", "Ta", "Nb", "Nb", "Nb", "K", "K", "K", "K", "K", "K", "K", "K", "K", "K", "K", "K", "K"], "cell": [[5.643, 0.0, 0.0], [0.0, 5.643, 0.0], [0.001432, 0.001117, 47.721012]], "positions": [[1.413148, 1.411405, 47.71401], [1.412355, 1.410342, 7.910718], [1.412994, 1.410396, 15.828438], [4.232713, 1.411112, 7.928264], [4.233352, 1.411166, 15.845984], [1.412358, 4.233059, 47.710468], [1.411565, 4.231996, 7.907176], [1.412204, 4.23205, 15.824896], [4.231923, 4.232766, 7.924722], [4.232562, 4.23282, 15.842442], [0.010612, 5.639985, 1.979869], [0.011251, 5.640039, 9.897589], [0.01189, 5.640093, 17.815309], [2.805513, 2.823836, 1.981454], [2.806152, 2.82389, 9.899174], [2.806791, 2.823944, 17.816894], [1.409885, 1.414845, 3.966493], [1.410524, 1.414899, 11.884213], [1.411163, 1.414953, 19.801933], [4.234588, 1.415743, 3.947297], [4.235227, 1.415797, 11.865017], [4.235866, 1.415851, 19.782737], [1.40905, 4.227311, 3.970423], [1.409689, 4.227365, 11.888143], [1.410328, 4.227419, 19.805863], [4.233754, 4.228209, 3.951227], [4.234393, 4.228263, 11.868947], [4.235032, 4.228317, 19.786667], [5.633027, 0.003069, 5.937851], [5.633666, 0.003123, 13.855571], [2.838125, 2.819218, 5.936266], [2.838764, 2.819272, 13.853986], [2.839403, 2.819326, 21.771706], [0.0, 0.0, 0.0], [0.000639, 5.643054, 7.91772], [0.001278, 5.643108, 15.83544], [2.822139, 2.821554, 7.91772], [2.822778, 2.821608, 15.83544], [0.000319, 5.643027, 3.95886], [0.000958, 5.643081, 11.87658], [0.001597, 5.643135, 19.7943], [2.821819, 2.821527, 3.95886], [2.822458, 2.821581, 11.87658], [2.823097, 2.821635, 19.7943], [2.821227, 5.642976, 1.975353], [2.821866, 5.64303, 9.893073], [2.822505, 5.643084, 17.810793], [5.642871, 2.82147, 1.968415], [0.00051, 2.821524, 9.886135], [0.001149, 2.821578, 17.803855], [2.822411, 5.643077, 5.942367], [2.82305, 5.643131, 13.860087], [0.000768, 2.821584, 5.949305], [0.001407, 2.821638, 13.867025], [0.002046, 2.821692, 21.784745], [1.412349, 1.410969, 23.769551], [1.412249, 1.411267, 31.75333], [1.412149, 1.411565, 39.737109], [4.234021, 1.410842, 23.769817], [4.233921, 1.41114, 31.753596], [4.233821, 1.411438, 39.737375], [4.232289, 1.410619, 0.000142], [1.412443, 4.232604, 23.769534], [1.412343, 4.232902, 31.753313], [1.412243, 4.2332, 39.737092], [4.234115, 4.232477, 23.7698], [4.234015, 4.232775, 31.753579], [4.233915, 4.233073, 39.737358], [4.232383, 4.232254, 0.000125], [0.001839, 5.64335, 25.765622], [0.001739, 5.643648, 33.749401], [0.001639, 5.643946, 41.73318], [2.823049, 2.821842, 25.764184], [2.822949, 2.82214, 33.747963], [2.822849, 2.822438, 41.731742], [1.411285, 1.410002, 27.761696], [1.411185, 1.4103, 35.745475], [1.411085, 1.410598, 43.729254], [4.235057, 1.40994, 27.761432], [4.234957, 1.410238, 35.745211], [4.234857, 1.410536, 43.72899], [1.411307, 4.233804, 27.761698], [1.411207, 4.234102, 35.745477], [1.411107, 4.2344, 43.729256], [4.235079, 4.233741, 27.761433], [4.234979, 4.234039, 35.745212], [4.234879, 4.234337, 43.728991], [0.001625, 5.643096, 21.773728], [0.001525, 5.643394, 29.757507], [0.001425, 5.643692, 37.741286], [5.644325, 5.64399, 45.725065], [2.823314, 2.821902, 29.758945], [2.823214, 2.8222, 37.742724], [2.823114, 2.822498, 45.726503], [0.001732, 5.643223, 23.769675], [0.001632, 5.643521, 31.753454], [0.001532, 5.643819, 39.737233], [2.823232, 2.821723, 23.769675], [2.823132, 2.822021, 31.753454], [2.823032, 2.822319, 39.737233], [2.8215, 2.8215, -0.0], [0.001682, 5.643372, 27.761565], [0.001582, 5.64367, 35.745344], [0.001482, 5.643968, 43.729123], [2.823182, 2.821872, 27.761565], [2.823082, 2.82217, 35.745344], [2.822982, 2.822468, 43.729123], [2.823181, 5.64332, 25.769047], [2.823081, 5.643618, 33.752826], [2.822981, 5.643916, 41.736605], [0.001715, 2.821834, 25.769087], [0.001615, 2.822132, 33.752866], [0.001515, 2.82243, 41.736645], [2.823282, 5.643126, 21.770303], [2.823182, 5.643424, 29.754082], [2.823082, 5.643722, 37.737861], [2.822982, 5.64402, 45.72164], [0.001648, 2.82191, 29.754042], [0.001548, 2.822208, 37.737821], [0.001448, 2.822506, 45.7216]]}, "structure_after_relaxing_A": {"symbols": ["O", "O", "O", "O", "O", "O", "O", "O", "O", "O", "O", "O", "O", "O", "O", "O", "O", "O", "O", "O", "O", "O", "O", "O", "O", "O", "O", "O", "O", "O", "O", "O", "O", "Nb", "Nb", "Nb", "Nb", "Nb", "Nb", "Nb", "Nb", "Sb", "Sb", "Sb", "K", "K", "K", "Ag", "Ag", "Ag", "K", "K", "Ag", "Ag", "Ag", "O", "O", "O", "O", "O", "O", "O", "O", "O", "O", "O", "O", "O", "O", "O", "O", "O", "O", "O", "O", "O", "O", "O", "O", "O", "O", "O", "O", "O", "O", "O", "O", "O", "O", "O", "O", "O", "O", "O", "Ta", "Ta", "Ta", "Ta", "Ta", "Ta", "Ta", "Ta", "Ta", "Ta", "Nb", "Nb", "Nb", "K", "K", "K", "K", "K", "K", "K", "K", "K", "K", "K", "K", "K"], "cell": [[5.643, 0.0, 0.0], [0.0, 5.643, 0.0], [0.001432, 0.001117, 47.721012]], "positions": [[1.413411, 1.411209, 47.711853], [1.412355, 1.410342, 7.910718], [1.413657, 1.410778, 15.832893], [4.232713, 1.411112, 7.928264], [4.233397, 1.410225, 15.84547], [1.413083, 4.233377, 47.711605], [1.411565, 4.231996, 7.907176], [1.413095, 4.23192, 15.830924], [4.231923, 4.232766, 7.924722], [4.233452, 4.232977, 15.843451], [0.003826, 5.642509, 1.973418], [0.011251, 5.640039, 9.897589], [0.0074, 5.642213, 17.820538], [2.815185, 2.821387, 1.9865], [2.806152, 2.82389, 9.899174], [2.817224, 2.821996, 17.822025], [1.408827, 1.413777, 3.964039], [1.410524, 1.414899, 11.884213], [1.413588, 1.414017, 19.801651], [4.235817, 1.41419, 3.954292], [4.235227, 1.415797, 11.865017], [4.239828, 1.415297, 19.797072], [1.408499, 4.228281, 3.965091], [1.409689, 4.227365, 11.888143], [1.412965, 4.229368, 19.802763], [4.235679, 4.228368, 3.955286], [4.234393, 4.228263, 11.868947], [4.239591, 4.229011, 19.798205], [5.636053, 0.001671, 5.937514], [5.633666, 0.003123, 13.855571], [2.833731, 2.820307, 5.935102], [2.838764, 2.819272, 13.853986], [2.829345, 2.821563, 21.773963], [0.001053, -0.00027, 0.004304], [0.000639, 5.643054, 7.91772], [0.001153, 5.643095, 15.838377], [2.822139, 2.821554, 7.91772], [2.823512, 2.821361, 15.838222], [-0.000145, 5.642511, 3.961867], [0.000958, 5.643081, 11.87658], [0.005337, 5.644088, 19.800616], [2.821884, 2.820894, 3.956896], [2.822458, 2.821581, 11.87658], [2.826525, 2.822523, 19.802091], [2.821923, 5.642803, 1.975122], [2.821866, 5.64303, 9.893073], [2.825514, 5.644003, 17.815719], [5.640642, 2.824597, 1.971426], [0.00051, 2.821524, 9.886135], [0.008454, 2.820322, 17.811526], [2.822426, 5.642419, 5.942712], [2.82305, 5.643131, 13.860087], [0.000273, 2.822884, 5.94673], [0.001407, 2.821638, 13.867025], [0.004698, 2.815671, 21.785557], [1.415558, 1.410005, 23.769383], [1.412249, 1.411267, 31.75333], [1.412604, 1.411822, 39.736739], [4.236744, 1.409899, 23.770294], [4.233921, 1.41114, 31.753596], [4.233283, 1.411714, 39.736137], [4.231833, 1.410604, -0.004344], [1.41573, 4.233894, 23.769148], [1.412343, 4.232902, 31.753313], [1.412458, 4.23252, 39.736954], [4.236742, 4.23384, 23.770069], [4.234015, 4.232775, 31.753579], [4.233386, 4.232678, 39.736338], [4.231215, 4.232674, -0.004943], [0.003778, 5.643338, 25.769008], [0.001739, 5.643648, 33.749401], [0.000565, 5.644059, 41.730507], [2.824597, 2.821415, 25.747846], [2.822949, 2.82214, 33.747963], [2.82417, 2.821994, 41.73282], [1.413414, 1.411078, 27.758248], [1.411185, 1.4103, 35.745475], [1.412382, 1.412195, 43.728381], [4.234852, 1.410915, 27.757426], [4.234957, 1.410238, 35.745211], [4.23359, 1.412505, 43.728163], [1.413205, 4.232248, 27.75822], [1.411207, 4.234102, 35.745477], [1.412605, 4.233229, 43.728391], [4.235034, 4.232443, 27.757462], [4.234979, 4.234039, 35.745212], [4.233457, 4.23284, 43.728019], [0.006173, 5.644655, 21.78865], [0.001486, 5.64339, 29.756695], [0.001425, 5.643692, 37.741286], [5.642468, 5.644688, 45.712029], [2.824245, 2.821805, 29.755485], [2.823214, 2.8222, 37.742724], [2.824892, 2.822727, 45.73844], [0.003907, 5.643863, 23.762281], [0.001632, 5.643521, 31.753454], [0.001317, 5.64363, 39.739677], [2.825472, 2.822438, 23.763005], [2.823132, 2.822021, 31.753454], [2.822966, 2.822075, 39.734654], [2.821816, 2.821232, -0.002754], [0.002551, 5.643144, 27.754642], [0.001582, 5.64367, 35.745344], [0.001239, 5.644339, 43.734136], [2.824115, 2.821686, 27.760359], [2.823082, 2.82217, 35.745344], [2.823148, 2.822719, 43.723429], [2.825511, 5.644088, 25.764858], [2.823081, 5.643618, 33.752826], [2.823606, 5.644111, 41.736091], [0.003386, 2.821558, 25.758325], [0.001615, 2.822132, 33.752866], [0.00066, 2.822422, 41.736439], [2.825447, 5.64374, 21.780746], [2.823959, 5.643482, 29.752642], [2.823082, 5.643722, 37.737861], [2.824079, 5.643884, 45.72316], [0.001804, 2.821796, 29.75242], [0.001548, 2.822208, 37.737821], [0.000625, 2.822656, 45.729582]]}}, "run_times": ["r²SCAN relaxation of a strained layer in the DFT code, 4 runs (20 atoms): 50 to 114 s each on 16 vCPUs (AMD EPYC, Intel Xeon).", "r²SCAN bands and permittivity of a strained layer in the DFT code, 2 runs (20 atoms): 71 to 94 s each on 16 vCPUs (AMD EPYC).", "r²SCAN, HSE06, dielectric-dependent hybrid and spin–orbit levels of a strained layer in the DFT code, 2 runs (20 atoms): 128 to 210 s each on 16 vCPUs (AMD EPYC).", "r²SCAN relaxation of the superlattice (120 atoms): 149 s on 16 vCPUs (AMD EPYC)."]}